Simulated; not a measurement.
{"material": "amorphous Sn₄₅Si₂₉Ga₂₆ oxide", "nominal_atomic_percent": {"Ga": 9.06, "O": 65.16, "Si": 10.1, "Sn": 15.68}, "how_its_cells_were_made": "The learned potential PET-MAD-S 1.6 cooled 6 melts of about 100 atoms (starting temperature 3500 to 4100 K) at 77 to 89 K/ps, with its pressure corrected to DFT's, to 45% of their starting temperature, and then to 300 K in a few ps. VASP, in r²SCAN+rVV10 without spin, then relaxed each glass's atoms and volume at 0 K. Springs kept the hot anions from pairing. So fast a quench leaves more disorder than a real glass has, and the composition may really crystallise or unmix.", "cells": 6, "density": {"method": "The volume that VASP's r²SCAN+rVV10 gave after the learned potential's quench.", "known_error": "It was 4% from the measured density (root mean square) in 45 oxide glasses and dense films.", "g_per_cm3": 4.83}, "thermal_conductivity": {"method": "Calculated by the harmonic theory of Allen and Feldman, in r²SCAN+rVV10 without spin, by our plane-wave PAW DFT code. That relaxed each cell's atoms again at its volume, to 0.003 eV/Å, and found its force constants by perturbation theory, at 500 eV and Γ. They were interpolated to 4×4×4 wavevectors, with the long-ranged forces of the Born charges. A mode's diffusivity sums its couplings to the others by the heat flux, and we gave that sum's delta function a Gaussian's standard deviation of 1.2 to 1.3 meV, which is four spacings of the lower half of the modes. The modes have Bose–Einstein statistics, and the structure is frozen at every temperature. Anharmonicity, the long free paths of sound waves, any electrons' heat and a film's interfaces are left out.", "known_error": "It usually reads low, and it failed its check on films. For about 55 bulk oxide glasses at room temperature, it gave a median 0.8 of the measured value, and 0.65 to 1.1 for eight in ten. About a quarter of those were measured as diffusivities, which we multiplied by our own heat capacities. For 19 oxide and nitride films the median was 0.8 too, but that range was 0.5 to 1.6, and it predicted the changes between one laboratory's films no better than assuming none. In–Zn and In–Ga–Zn oxides read 0.45 to 0.75, and no oxide of Hf or Zr could be checked. Other temperatures are nearly unchecked, and the cold values can be much lower still, as Si₃N₄'s was at 100 K.", "numerical_tests": "In tests on three to fourteen oxide cells each, other k-points, a higher cutoff or HSE06 moved the value at 300 K by under 2%. Twice the atoms moved Al₂O₃'s by 2%, and SiO₂'s by −1 ± 8%. VASP's force constants, with our own sum, agreed within 3% in two cells.", "cautions": ["Some of these results are doubtful; see the notes after them."], "at_300_k_w_per_m_k": 0.649, "its_standard_error_over_the_cells": 0.007, "by_cell_at_300_k_w_per_m_k": {"1": 0.627, "2": 0.654, "3": 0.674, "4": 0.633, "5": 0.655, "6": 0.65}, "thermal_diffusivity_at_300_k_mm2_per_s": 0.294, "by_temperature_w_per_m_k": {"100 K": 0.376, "150 K": 0.488, "200 K": 0.562, "250 K": 0.613, "300 K": 0.649, "400 K": 0.695, "500 K": 0.722, "600 K": 0.738}, "notes_on_the_results": {"cautions": ["In cells 3 and 5, some interpolated modes away from Γ are imaginary, and are left out."]}}, "minimum_thermal_conductivity": {"method": "Cahill and Pohl's formula, for comparison, with the speeds of sound from Voigt's averages of VASP's r²SCAN+rVV10 elastic constants. For those a learned potential proposed how the ions follow a strain.", "known_error": "For about 75 oxides and nitrides, the value at 300 K was a median 1.0 times the measured one, and 0.7 to 1.6 for eight in ten. Such cells' Young's moduli average about a fifth under the measured ones, so the speeds are probably a tenth low.", "longitudinal_and_transverse_speeds_km_per_s": [4.98, 2.75], "at_300_k_w_per_m_k": 0.94, "at_high_temperature_w_per_m_k": 1.0}, "thermodynamics": {"method": "Our harmonic sums over the same r²SCAN+rVV10 modes of our DFT code, at constant volume.", "known_error": "They weren't checked against measurements. They leave out anharmonicity, expansion, the glass transition and the configurational entropy.", "heat_capacity_j_per_g_k": {"100 K": 0.187, "150 K": 0.279, "200 K": 0.353, "250 K": 0.411, "300 K": 0.457, "400 K": 0.519, "500 K": 0.558, "600 K": 0.582}, "vibrational_entropy_at_300_k_j_per_k_and_mole_of_atoms": 18.2, "zero_point_energy_mev_per_atom": 79.8}, "vibrations": {"method": "Our sums over the same harmonic r²SCAN+rVV10 modes and Allen–Feldman diffusivities of our DFT code, with the cells pooled. A participation ratio is 1 where all atoms share a mode's energy equally.", "known_error": "They weren't checked against measurements. In four cells of various glasses, VASP's wavenumbers agreed within about 5 cm⁻¹ (root mean square). So small a cell describes the lowest band poorly, and overstates a localised mode's participation ratio.", "columns": ["per cent of the modes", "their mean diffusivity in mm²/s", "per cent of the conductivity at 300 K", "their mean participation ratio at Γ", "per cent of the infrared intensity at Γ, by the Born charges of every cell"], "by_wavenumber_per_cm": {"0 to 100": [8.1, 0.618, 24.1, 0.28, 0.9], "100 to 200": [17.7, 0.406, 33.4, 0.36, 4.1], "200 to 300": [15.7, 0.287, 19.4, 0.39, 8.1], "300 to 400": [11.6, 0.181, 8.2, 0.31, 8.9], "400 to 500": [10.5, 0.151, 5.3, 0.24, 11.1], "500 to 600": [10.8, 0.166, 5.0, 0.22, 14.8], "600 to 700": [7.7, 0.146, 2.6, 0.16, 10.2], "700 to 800": [5.4, 0.084, 0.8, 0.08, 8.4], "800 to 900": [3.9, 0.07, 0.4, 0.06, 7.1], "900 to 1000": [4.2, 0.095, 0.4, 0.07, 11.1], "1000 to 1100": [3.0, 0.108, 0.3, 0.06, 9.6], "1100 to 1200": [1.4, 0.098, 0.1, 0.04, 5.6], "1200 to 1300": [0.1, 0.043, 0.0, 0.02, 0.1]}}, "dielectric_response": {"method": "Perturbation theory in r²SCAN+rVV10 by our DFT code, on a shifted 2×2×2 mesh, with the ions' part from the harmonic modes at Γ. One soft mode can dominate that part in a cell, so these are medians over every cell.", "known_error": "These weren't themselves checked against measurements. In 356 oxide cells both constants were a median 2% above those of a method in VASP, whose static constant erred by about 25% against measured oxides. That one was 1.6 to 1.8 times too high for five of nine films with much La or Zr, and only 0.4 to 0.6 of the four highest measured constants, those of Nb₂O₅, SrTa₂O₆, LaLuO₃ and a bismuth borate.", "electronic_dielectric_constant": 3.34, "static_dielectric_constant": 10.0, "mean_born_charges_e": {"Ga": 2.95, "O": -1.87, "Si": 3.34, "Sn": 3.89}}, "run_times": ["r²SCAN+rVV10 relaxation, perturbation theory with a field and Allen–Feldman sums in our DFT code, 6 runs (98 to 103 atoms): 528 to 658 s each on 16 vCPUs (AMD EPYC)."]}